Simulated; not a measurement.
{"formula": "BaPuO2(TeO3)2", "space_group": "C2/m", "property": "band gap", "method": {"name": "HSE06, without phonons or spin–orbit coupling", "program": "dft", "known_error": "We have no test on such magnets, and in our tests on four magnetic dioxides of actinides HSE06 missed the measured gap by 0.3 eV on average."}, "notes": ["The least direct gap is taken within one spin.", "Spin–orbit coupling, which is left out, splits a partly filled f shell, and may change this gap markedly.", "Coordinates of k are in the reciprocal axes of the conventional cell.", "The remaining notes are on the crystal's structure and ground state.", "A partly filled 5f shell has several states in r²SCAN, and a calculation can end in one that is up to 0.1 eV per atom above the lowest, with another gap and another ranking of the magnetic orders.", "r²SCAN puts the filled 5f levels of plutonium too high and the empty ones too low, so the real gap may be much wider than r²SCAN's, as it was by 1.5 to 2 eV in our tests of three dioxides.", "r²SCAN+rVV10 can choose the wrong magnetic order, or give one to a crystal that really has none."], "caution": "The crystal's structure or ground state is in some doubt; see the notes after the results.", "values": {"band_gap_eV": 2.82, "gap_type": "indirect", "valence_top_at": "zone-boundary point k = (0.5, 0.5, −0.5)", "conduction_bottom_at": "zone-boundary point k = (0.5, 0.5, 0)", "least_direct_gap_eV": 2.87, "least_direct_gap_at": "zone-boundary point k = (0.5, 0.5, −0.5)", "band_gap_with_spin_orbit_eV": null}, "structure": {"cell": {"a": 13.401, "b": 5.672, "c": 5.662, "beta": 111.39}, "sites": [["Ba", "2a", 0, 0, 0], ["Pu", "2d", 0, 0.5, 0.5], ["Te", "4i", 0.2142, 0, 0.713], ["O", "4i", 0.1854, 0, 0.3702], ["O", "4i", 0.4383, 0, 0.7314], ["O", "8j", 0.1146, 0.2309, 0.7356]], "relaxed_in": "r²SCAN+rVV10", "starting_structure": "a calculated one from the Alexandria database"}, "ground_state": {"method": "r²SCAN+rVV10", "program": "dft", "energy_above_hull_meV_per_atom": 109, "band_gap_eV": 1.43, "band_gap_with_spin_orbit_eV": 1.25, "magnetic_order": "ferromagnetic", "kind_of_order_is_decided_in_this_method": false}, "notes_on_the_results": {"notes": ["Both edges belong to the majority spin.", "HSE06 with spin–orbit coupling isn't set up here for magnets. The change that the coupling makes in r²SCAN+rVV10 would leave a gap of 2.65 eV, but what it does to this partly filled shell there needn't hold in HSE06.", "The remaining notes are on the crystal's structure and ground state.", "The ground state's moments on plutonium are the spins alone, without the orbital moments that spin–orbit coupling brings. The real moments on plutonium, and their order, may be quite different, or they may vanish.", "The magnetic order is undecided, since the lowest states are too close to rank with confidence."]}, "run_times": {"this_property": ["HSE06 single point with band energies, 2 runs (12 atoms, 42 k-points, bands at 7 k-points, spin-polarised): 2.7 to 5.5 min each on 16 vCPUs (Intel Xeon).", "PBEsol+U single point, with its SCF unconverged (12 atoms, 15 k-points, spin-polarised): 29 s on 4 vCPUs (Intel Xeon).", "PBEsol+U single point, 2 runs (12 atoms, 15 k-points, spin-polarised): 8 to 45 s each on 4 vCPUs (Intel Xeon).", "PBEsol+U search for the lowest filling of the orbitals (12 atoms, 15 k-points, spin-polarised, light settings): 99 s on 4 vCPUs (Intel Xeon).", "Together these used 2.4 vCPU-hours."]}}